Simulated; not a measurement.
{"formula": "Na2Nb2(P2O7)3", "space_group": "P6_3/m", "property": "surface energy and band edges", "of": {"face": "(1 0 -1 0)", "terminations": ["O (out of 4 O), with 2 O at 0.14 Å, O at 0.76 Å, 2 O at 0.94 Å, 2 P at 1.10 Å, 4 Na at 1.27 Å, 2 P at 1.45 Å, 2 O at 1.60 Å, O at 1.78 Å, 2 O at 2.40 Å, 4 O at 2.57 Å and 2 O at 2.92 Å beneath it as cut", "3 O (out of 4 O), with 2 O at 0.35 Å beneath it as cut"]}, "method": {"name": "r²SCAN on a slab", "program": "dft"}, "notes": ["The cut shares one plane's atoms unevenly between the two sides, and a face that ends in a whole plane can have very different values.", "The cut breaks 6.9 Na–O (2.34 to 2.37 Å), 2.6 Nb–O (1.96 to 1.97 Å) and 0.9 P–O (1.55 Å) bonds per nm², for the two new faces together.", "The slab's two sides differ, so its energy and stress are their means, and any pair of numbers is in the order of the terminations.", "The slab is bare and stoichiometric. A learned potential (PET-OMat) chose its cut.", "The remaining notes are on the crystal's structure and ground state.", "In a wide-gap oxide of Ti, V, Nb, Ta, Mo or W, the gap in r²SCAN is typically 0 to 15% below the measured edge of absorption, by our tests."], "caution": "Some of these results are doubtful; see the notes after them.", "structure": {"cell": {"a": 9.098, "c": 12.652}, "sites": [["Na", "2a", 0, 0, 0.25], ["Na", "2b", 0, 0, 0], ["Nb", "4f", "1/3", "2/3", 0.0264], ["P", "12i", 0.0223, 0.36, 0.6346], ["O", "6h", 0.4432, 0.3786, 0.25], ["O", "12i", 0.0419, 0.2096, 0.6265], ["O", "12i", 0.1433, 0.5104, 0.5647], ["O", "12i", 0.1612, 0.6771, 0.1134]], "relaxed_in": "r²SCAN", "starting_structure": "a calculated one from the Materials Project", "slab": {"atoms": 186, "thickness_A": 23.6, "surface_cell": {"a": 9.1, "b": 12.65, "gamma": 90.0}}}, "values": {"mean_surface_energy_J_per_m2": null, "ionisation_energy_eV": null, "electron_affinity_eV": null}, "ground_state": {"method": "r²SCAN", "program": "dft", "energy_above_hull_meV_per_atom": 0, "magnetic_order": "none"}, "notes_on_the_results": {"notes": ["As cut, the slab has an electric field inside, from a polar cut or from charge that passes between its sides, and it wasn't relaxed. Another termination of this face needn't have one. Such a field tilts a slab's levels, and makes its energy depend on its thickness. So its figures are unreliable, and none is given as a value."], "on_the_method": {"known_error": "None applies, since it gives no value."}}, "run_times": {"this_property": ["The learned potential PET-OMat, first guess at the structure, which DFT may not use (62 atoms): 17 s on 4 vCPUs (AMD EPYC).", "The learned potential PET-OMat, screening and relaxations of candidate slabs, 6 runs: from 13 s (at most 128 atoms) to 29 min (at most 200 atoms, 6 faces) on 16 vCPUs (AMD EPYC), summing to 65 min.", "r²SCAN single point, 24 runs: from 14 s (62 atoms, 24 k-points) to 17 min (186 atoms, 24 k-points, cell with vacuum) on 16 vCPUs (Intel Xeon), summing to 88 min.", "r²SCAN relaxation in a fixed cell, 6 runs (4 k-points, cell with vacuum): from 2.8 min (124 atoms, 11 steps) to 8.5 min (248 atoms, 10 steps) on 16 vCPUs (Intel Xeon), summing to 35 min.", "r²SCAN single point with band energies, 4 runs: from 19 s (62 atoms, 18 k-points, bands at 1 k-point) to 11 min (310 atoms, 4 k-points, bands at 12 k-points, cell with vacuum) on 16 vCPUs (Intel Xeon), summing to 24 min.", "r²SCAN single point with band energies (62 atoms, 2×2×2 k-mesh, bands at 1 k-point): 35 s on 4 vCPUs (Intel Xeon).", "HSE06 single point (62 atoms, 2×2×2 k-mesh): 31 s on 32 vCPUs (Intel Xeon).", "HSE06 single point, 2 runs (cell with vacuum): 3.6 min (124 atoms, 2 k-points) and 7.2 min (186 atoms, 1 k-point) on 16 vCPUs (Intel Xeon).", "Together these used 60 vCPU-hours.", "These runs were for 7 cuts of its faces together."]}}